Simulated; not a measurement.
{"formula": "Rb2TmInI6", "space_group": "R-3", "property": "relaxed structure and formation energy", "method": {"name": "r²SCAN+rVV10", "program": "our DFT code"}, "notes": ["A learned potential took the relaxation's first steps, and DFT finished it. No distortion of lower symmetry was looked for, except any that an order of spins or orbitals brings, so the crystal may be unstable against one.", "The values with spin–orbit coupling rest on a further run, with no atom moved. All the others leave it out. In our tests on six compounds, our DFT code and VASP differed by 0.01 eV per atom on average in the coupling's effect on the formation energy.", "The hull is built from a list of measured and predicted phases of these elements, in the same method. Most of those were relaxed by a learned potential and then loosely by DFT, which in a few left the potential's cell as it was.", "Our list of phases has no other structure of this formula, so none was compared.", "Tm is calculated as trivalent, with its 4f electrons held in the core, so their moment and levels are left out. Its PAW file is pslibrary's, regenerated with an added f projector that was set by agreement with VASP.", "Holding 4f in the core leaves false steps in formation energy from one lanthanide to the next. The energy above the hull mostly cancels these steps. A frozen 4f shell overstates the lanthanides' contraction. In our r²SCAN tests against measured cells, insulators' volumes were typically 2% too large with Pr or Nd and 1 to 2% too small with Dy to Tm, against 0.5% too large with Y, La or Lu. Tm's empty 4f level may really lie below the conduction band, and narrow the gap.", "The gap in r²SCAN+rVV10 is usually too narrow, unless a real 4f level lies inside it.", "With spin–orbit coupling a gap in r²SCAN+rVV10 is usually too narrow, so it needn't be nearer the real one than the gap without.", "Its values with spin–orbit coupling are our DFT code's without it, plus the changes that VASP finds in r²SCAN, since our DFT code can't add it with our PAW files that hold 4f electrons in the core."], "caution": "Some of these results are doubtful; see the notes after them.", "structure": {"cell": {"a": 8.933, "c": 19.652}, "sites": [["Rb", "6c", 0, 0, 0.2425], ["Tm", "3a", 0, 0, 0], ["In", "3b", 0, 0, 0.5], ["I", "18f", 0.0359, 0.4241, 0.7529]], "relaxed_in": "r²SCAN+rVV10", "before_relaxation": {"source": "a calculated one from the Alexandria database", "space_group": "R3", "cell": {"a": 8.836, "c": 21.967}, "sites": [["Rb", "3a", 0, 0, 0], ["Rb", "3a", 0, 0, 0.4907], ["Tm", "3a", 0, 0, 0.708], ["In", "3a", 0, 0, 0.2134], ["I", "9b", 0.0242, 0.4222, 0.4512], ["I", "9b", 0.089, 0.7212, 0.2928]]}}, "values": {"formation_energy_eV_per_atom": -1.405, "energy_above_hull_meV_per_atom": 30, "band_gap_eV": 2.79, "gap_is_direct": false, "least_direct_gap_eV": 2.81, "density_g_per_cm3": 4.46, "volume_Å3_per_atom": 45.27, "magnetic_order_without_4f_moments": "none", "formation_energy_with_spin_orbit_eV_per_atom": -1.386, "band_gap_with_spin_orbit_eV": 2.67, "least_direct_gap_with_spin_orbit_eV": 2.69, "dimensions_of_bonding": 3, "is_polar": false, "nearest_neighbours_Å": {"Tm–I": 2.98, "In–I": 3.37, "Rb–I": 3.64}, "neighbours": {"Rb": "6 I (3 at 3.64 and 3 at 3.93 Å) [3 more I at 4.58 Å]", "Tm": "6 I at 2.98 Å [TmI₆ octahedron]", "In": "6 I at 3.37 Å [InI₆ octahedron, angles 80 to 100°]", "I": "1 Tm at 2.98 Å, 1 In at 3.37 Å and 2 Rb at 3.64 and 3.93 Å"}, "lowest_mixture_of_other_formulas": [{"formula": "Rb2TmI5", "space_group": "Pnma", "share_of_atoms": 0.8, "formation_energy_eV_per_atom": -1.663, "structure_is_by_analogy": true}, {"formula": "InI", "space_group": "Cmcm", "share_of_atoms": 0.2, "formation_energy_eV_per_atom": -0.522, "structure_is_from": "the Materials Project"}], "energy_above_that_mixture_meV_per_atom": 30}, "notes_on_the_results": {"notes": ["The crystal's relaxation moved far from the starting structure.", "The crystal's relaxation began in space group R3 with 10 atoms in the primitive cell, and ended within 0.03 Å of the higher symmetry of space group R-3.", "Through its 6 I, Tm shares corners with 6 In. Through its 6 I, In shares corners with 6 Tm. That count leaves out Rb.", "The formation energy is relative to bcc Rb, hcp Tm (taken without spin, though weak 5d moments would lower that metal by about 25 meV per atom in r²SCAN with 4f frozen), fcc In and solid I₂.", "No moments survive from a start with parallel spins.", "The band gap is indirect, from the zone-boundary point k = (0.5, 0, 0.5) to the zone-boundary point k = (0, 0, 1.5). The least direct gap lies at the zone-boundary point k = (0.5, 0, 0.5). Here k is in the reciprocal axes of the conventional cell.", "In VASP's r²SCAN, the gap with spin–orbit coupling is 2.72 eV, against 2.83 eV without it. Its band edges weren't searched for again with spin–orbit coupling, so its gap with that may be too wide."], "on_the_method": {"known_error": "On compounds with a large volume per atom in our tests, it missed measured formation enthalpies by 0.06 eV per atom and volumes by 1.7% on average. Its competing phases and elements may have used any of our builds. Put on one zero, their energies agreed within 0.13 meV per atom in nine of ten, but about one magnetic run in fifty ended in another state."}}, "run_times": {"relaxation_and_ground_state": ["The learned potential PET-OMat, first guess at the structure, which DFT may not use (10 atoms): 12 s on 4 vCPUs (Intel Xeon).", "Our DFT code, r²SCAN+rVV10 single point (10 atoms, 3×3×3 k-mesh, spin-polarised): 46 s on 4 vCPUs (Intel Xeon).", "Our DFT code, r²SCAN+rVV10 relaxation, 3 runs (10 atoms): from 10 s (3×3×3 k-mesh, 4 steps) to 28 s (3×3×3 k-mesh, 10 steps) on 16 vCPUs (Intel Xeon), summing to 49 s.", "Our DFT code, r²SCAN+rVV10 single point with band energies, 2 runs (10 atoms, 3×3×3 k-mesh): 6 s (bands at 43 k-points) and 13 s (bands at 36 k-points) on 16 vCPUs."]}}